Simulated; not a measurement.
{"formula": "NaCeAu2P2", "space_group": "P-3m1", "property": "plasma frequency and Fermi velocity", "method": {"name": "r²SCAN", "program": "The DFT code and BoltzTraP2 26.3.1", "known_error": "In our tests on 28 metals, its plasma frequencies missed the measured ones by 13% in the median and were mostly too high, most of all in the magnets Fe and FeSn, at 1.7 and 2.6 times the measured."}, "notes": ["BoltzTraP2 interpolated the bands from 3806 irreducible k-points. The sums over the Fermi surface are at 300 K, without spin–orbit coupling. The plasma frequency is Drude's, unscreened. All electrons are taken to have one mean free path λ, which isn't calculated. Correlations that make electrons heavier are left out.", "These are the figures of the magnetic order that is given, and can change much with that order.", "Where Ce's 4f states lie at the Fermi level, their correlation can make the real velocity and plasma frequency far lower.", "The remaining notes are on the crystal's structure and ground state.", "r²SCAN leaves the 4f electron of trivalent Ce at the Fermi level, which can make an insulator a metal. A partly filled 4f shell has several states in r²SCAN, and a calculation can end in one that is up to 0.1 eV per atom above the lowest.", "r²SCAN can give a metal moments that are too large, or that the real one lacks, and can choose the wrong order."], "caution": "Some of these results are doubtful; see the notes after them.", "structure": {"cell": {"a": 4.27, "c": 8.021}, "sites": [["Na", "1a", 0, 0, 0], ["Ce", "1b", 0, 0, 0.5], ["Au", "2d", "1/3", "2/3", 0.2409], ["P", "2d", "1/3", "2/3", 0.7306]], "relaxed_in": "r²SCAN", "starting_structure": "a calculated one, made by putting other elements into a structure from the Materials Project or the Crystallography Open Database and relaxing it with the learned potential PET-OMat"}, "values": {"plasma_frequency_eV": 1.24, "rms_fermi_velocity_1e5_m_per_s": 4.32, "resistivity_times_mean_free_path_1e-16_ohm_m2": 151, "lowest_plasma_frequency_eV": 0.94, "highest_plasma_frequency_eV": 1.37, "resistivity_times_mean_free_path_along_best_axis_1e-16_ohm_m2": 131, "resistivity_times_mean_free_path_along_worst_axis_1e-16_ohm_m2": 217, "spin_polarisation_of_current_percent": -28}, "ground_state": {"method": "r²SCAN", "program": "dft", "energy_above_hull_meV_per_atom": 0, "magnetic_order": "ferromagnetic", "kind_of_order_is_decided_in_this_method": false}, "notes_on_the_results": {"notes": ["The plasma frequency is 1.37 eV in the ab plane and 0.94 along c, with a root mean square of 1.24.", "The resistivity times λ is 131 × 10⁻¹⁶ Ω m² in the ab plane and 217 along c, with a harmonic mean of 151.", "The mean plasma frequency is 0.74 eV for the majority spin and 0.99 eV for the minority spin, which add in squares. In these sums the two spins have 0.04 and 0.03 states per eV and atom, with root-mean-square velocities of 3.52 and 5.11 × 10⁵ m/s. With one relaxation time, the current's spin polarisation is 28%, in favour of the minority spin.", "In this method it has few carriers, whose number rests on a slight overlap of the bands, so these figures are only rough.", "The remaining notes are on the crystal's structure and ground state.", "The magnetic order is undecided, since the lowest states are too close to rank with confidence."]}, "run_times": {"this_property": ["r²SCAN single point with band energies, 13 runs (6 atoms, 864 k-points, spin-polarised): from 48 s (bands at 320 k-points) to 1.8 min (bands at 951 k-points) on 16 vCPUs (Intel Xeon), summing to 15 min.", "BoltzTraP2, band interpolation and Boltzmann transport, 4 runs (6 atoms, 9 bands): from 8 s (192 irreducible k-points) to 22 s (1,344 irreducible k-points) on 4 vCPUs (AMD EPYC), summing to 48 s.", "BoltzTraP2, band interpolation and Boltzmann transport (6 atoms, 9 bands, 3,806 irreducible k-points): 87 s on 32 vCPUs (AMD EPYC).", "Together these used 4.8 vCPU-hours."]}}